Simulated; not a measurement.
{"formula": "CoPt", "space_group": "R-3m", "property": "optical response and colour of a metal", "method": {"name": "r²SCAN", "program": "dft", "known_error": "In our tests on 21 metals, its reflectance near 633 nm missed the measured one by 4 percentage points in the median, but by 19 to 28 in copper, TiN and AuAl₂, and in an earlier test by 38 in VN."}, "notes": ["The spectrum is that of independent particles, without local fields or spin–orbit coupling. The free electrons' damping isn't calculated, but taken as 0.1 eV. The transitions between bands are smeared by 0.1 eV, and their lifetimes, which would smooth peaks and dips, are left out.", "A reflectance is a flat surface's at normal incidence, and the colour is that of its mirror reflection in daylight. They and ε are means over polarisations. The film is free-standing and has that mean ε, and the sunlight is AM1.5G. The sphere is far smaller than the wavelength, and a value for a range is a mean over photon energy.", "These are the figures of the magnetic order that is given, and can change much with that order. The plasma energy and colour can be far off if the moments are false.", "The lowest plasmon is taken as the first energy at which ε₁ rises through zero with an ε₂ under 2, or under 5 if that zero is sharp.", "The remaining notes are on the crystal's structure and ground state.", "r²SCAN puts the magnetic metals Cr, Fe and Co too low in energy beside many of their compounds, so one that has been made can seem unstable, most of all where that element is among its competing phases.", "r²SCAN can give a metal moments that are too large, or that the real one lacks, and can choose the wrong order."], "caution": "The crystal's structure or ground state is in some doubt; see the notes after the results.", "structure": {"cell": {"a": 2.686, "c": 12.856}, "sites": [["Co", "3a", 0, 0, 0], ["Pt", "3b", 0, 0, 0.5]], "relaxed_in": "r²SCAN", "starting_structure": "a calculated one from the Materials Project"}, "values": {"unscreened_plasma_energy_of_free_electrons_eV": 7.01, "least_unscreened_plasma_energy_over_polarisations_eV": 5.49, "polarisation_of_plasmon_and_onset": "across c", "lowest_plasmon_eV": null, "interband_onset_eV": null, "reflectance_percent": {"450 nm": 64, "550 nm": 68, "633 nm": 71, "650 nm": 70}, "permittivity_at_633_nm": {"ε1": -15, "ε2": 29}, "interband_ε2": {"0.5 eV": 64, "0.75 eV": 37, "1 eV": 31, "1.25 eV": 38, "1.5 eV": 39, "2 eV": 27, "3 eV": 13, "5 eV": 6.7}, "plasmonic_quality_−ε1/ε2_at_633_nm": 0.52, "colour_CIELAB": {"L*": 86, "a*": 0, "b*": 3, "C*": 3}, "sunlight_absorbed_by_an_opaque_piece_percent": 29, "daylight_through_a_10_nm_film_percent": 17, "width_of_hyperbolic_range_eV": 0.0, "absorption_of_a_small_sphere_in_water_um2_per_um3": {"400 to 700 nm": 12, "700 to 1350 nm": 3.3}, "mean_interband_ε2_from_800_to_2500_nm": 40}, "ground_state": {"method": "r²SCAN", "program": "dft", "energy_above_hull_meV_per_atom": 87, "magnetic_order": "ferromagnetic"}, "notes_on_the_results": {"notes": ["The free electrons' plasma energy is 7.01 eV (7.7 across c and 5.5 along c). The plasmon is given for light polarised across c, where the crystal conducts best. That polarisation's ε₁ first rises through zero at 7.00 eV, but with an ε₂ of 4.0 that is too damped to count as a plasmon. With such a loss a zero counts only if its width is under a fifth of its energy, and this one's width is more than that energy. That polarisation has no plasmon up to 24 eV.", "Up to 8 eV, the mean ε₂ of the transitions between bands has a local peak of 41 at 1.4 eV. For light polarised across c, the ε₂ of the transitions between bands is already over 1 at 0.3 eV, the lowest energy that is looked at, so no onset is given.", "At 633 nm, depending on the polarisation, it reflects 74% across c and 65% along c, a contrast of 9 points.", "The absorption of a small sphere of it in water has no strong, clear peak between 0.5 and 5 eV, but rises to 79 μm² per μm³ by 5 eV. The sphere's plasmon needs ε₁ near −3.5 and a small ε₂.", "From 1.07 eV to 1.27 eV, ε₁ is negative for one polarisation and positive for another, and that is the widest of several such stretches. But to count as hyperbolic it has to be larger in size than ε₂ in both, and no such range is 0.05 eV wide. Within that stretch it comes nearest at 1.16 eV, where ε is −22 + 37i across c and 2.3 + 41i along c.", "The remaining notes are on the crystal's structure and ground state.", "Another structure of this formula, a measured one (COD 1525472) in space group P4/mmm, lies 85 meV per atom below the crystal."]}, "run_times": {"this_property": ["r²SCAN single point with independent-particle optics (2 atoms, 8,788 k-points, 40 bands, k·p interpolation between the k-points, spin-polarised): 3.8 min on 4 vCPUs (Intel Xeon)."]}}